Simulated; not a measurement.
{"formula": "Y2Ga3Al3", "space_group": "R-3m", "property": "optical response and colour of a metal", "method": {"name": "r²SCAN", "program": "dft", "known_error": "In our tests on 21 metals, its reflectance near 633 nm missed the measured one by 4 percentage points in the median, but by 19 to 28 in copper, TiN and AuAl₂, and in an earlier test by 38 in VN."}, "notes": ["The spectrum is that of independent particles, without local fields or spin–orbit coupling. The free electrons' damping isn't calculated, but taken as 0.1 eV. The transitions between bands are smeared by 0.1 eV, and their lifetimes, which would smooth peaks and dips, are left out.", "A reflectance is a flat surface's at normal incidence, and the colour is that of its mirror reflection in daylight. They and ε are means over polarisations. The film is free-standing and has that mean ε, and the sunlight is AM1.5G. The sphere is far smaller than the wavelength, and a value for a range is a mean over photon energy.", "The lowest plasmon is taken as the first energy at which ε₁ rises through zero with an ε₂ under 2, or under 5 if that zero is sharp. The strongest peak of energy loss can lie far higher. Over 8 eV ε₁ often grazes zero, so the plasmon can be many eV wide, and another zero could have counted. Its energy hasn't been tested against measurement."], "values": {"unscreened_plasma_energy_of_free_electrons_eV": 3.5, "least_unscreened_plasma_energy_over_polarisations_eV": 3.3, "polarisation_of_plasmon_and_onset": "along c", "lowest_plasmon_eV": 14.39, "interband_onset_eV": null, "reflectance_percent": {"450 nm": 66, "550 nm": 65, "633 nm": 67, "650 nm": 67}, "permittivity_at_633_nm": {"ε1": -9.4, "ε2": 32}, "interband_ε2": {"0.5 eV": 100, "0.75 eV": 68, "1 eV": 53, "1.25 eV": 46, "1.5 eV": 41, "2 eV": 31, "3 eV": 16, "5 eV": 7.5}, "plasmonic_quality_−ε1/ε2_at_633_nm": 0.29, "colour_CIELAB": {"L*": 85, "a*": 0, "b*": 0, "C*": 0}, "sunlight_absorbed_by_an_opaque_piece_percent": 33, "daylight_through_a_10_nm_film_percent": 14, "width_of_hyperbolic_range_eV": 0.0, "absorption_of_a_small_sphere_in_water_um2_per_um3": {"400 to 700 nm": 11, "700 to 1350 nm": 3.3}, "mean_interband_ε2_from_800_to_2500_nm": 58}, "structure": {"cell": {"a": 6.202, "c": 27.81}, "sites": [["Y", "6c", 0, 0, 0.1286], ["Y", "6c", 0, 0, 0.2898], ["Ga", "18h", 0.1656, 0.8344, 0.6239], ["Al", "18h", 0.1438, 0.8562, 0.458]], "relaxed_in": "r²SCAN", "starting_structure": "a calculated one, made by putting other elements into a structure from the Materials Project or the Crystallography Open Database and relaxing it with the learned potential PET-OMat"}, "ground_state": {"method": "r²SCAN", "program": "dft", "energy_above_hull_meV_per_atom": 58, "magnetic_order": "none"}, "notes_on_the_results": {"notes": ["The free electrons' plasma energy is 3.50 eV (3.3 across c and 3.9 along c). The plasmon is given for light polarised along c, where the crystal conducts best. That polarisation's ε₁ first rises through zero at 1.04 eV, but with an ε₂ of 44 that is too damped to count as a plasmon. The lowest zero that is sharp, or has little loss, is the plasmon at 14.39 eV.", "For light polarised along c, the ε₂ of the transitions between bands is already over 1 at 0.3 eV, the lowest energy that is looked at, so no onset is given. A clear window, in which it stays under 1 just above the plasmon, is looked for only where the plasmon lies under 5 eV.", "The absorption of a small sphere of it in water has no strong, clear peak between 0.5 and 5 eV, but rises to 66 μm² per μm³ by 5 eV. The sphere's plasmon needs ε₁ near −3.5 and a small ε₂.", "From 1.05 eV to 1.57 eV, ε₁ is negative for one polarisation and positive for another. But to count as hyperbolic it has to be larger in size than ε₂ in both, and no such range is 0.05 eV wide. Within that stretch it comes nearest at 1.40 eV, where ε is −6.8 + 44i across c and 4.3 + 43i along c."]}, "run_times": {"this_property": ["r²SCAN single point with independent-particle optics (16 atoms, 196 k-points, 182 bands, k·p interpolation between the k-points): 2.7 min on 4 vCPUs (AMD EPYC)."]}}